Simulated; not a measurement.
{"formula": "GdNi2Hg", "space_group": "Pmma", "property": "plasma frequency and Fermi velocity", "method": {"name": "r²SCAN", "program": "The DFT code and BoltzTraP2 26.3.1", "known_error": "In our tests on 28 metals, its plasma frequencies missed the measured ones by 13% in the median and were mostly too high, most of all in the magnets Fe and FeSn, at 1.7 and 2.6 times the measured."}, "notes": ["BoltzTraP2 interpolated the bands from 912 irreducible k-points. The sums over the Fermi surface are at 300 K, without spin–orbit coupling. The plasma frequency is Drude's, unscreened. All electrons are taken to have one mean free path λ, which isn't calculated. Correlations that make electrons heavier are left out.", "These are the figures of the magnetic order that is given, and can change much with that order.", "The remaining notes are on the crystal's structure and ground state.", "r²SCAN can choose the wrong magnetic order in a metal."], "caution": "The crystal's structure or ground state is in some doubt; see the notes after the results.", "values": {"plasma_frequency_eV": 3.88, "rms_fermi_velocity_1e5_m_per_s": 3.96, "resistivity_times_mean_free_path_1e-16_ohm_m2": 13.8, "lowest_plasma_frequency_eV": 3.57, "highest_plasma_frequency_eV": 4.22, "resistivity_times_mean_free_path_along_best_axis_1e-16_ohm_m2": 11.7, "resistivity_times_mean_free_path_along_worst_axis_1e-16_ohm_m2": 18.3}, "structure": {"cell": {"a": 4.98, "b": 3.991, "c": 7.027}, "sites": [["Gd", "2e", 0.25, 0, 0.2792], ["Ni", "2b", 0, 0.5, 0], ["Ni", "2e", 0.25, 0, 0.9033], ["Hg", "2f", 0.25, 0.5, 0.6465]], "relaxed_in": "r²SCAN", "starting_structure": "a calculated one, made by putting other elements into a structure from the Materials Project or the Crystallography Open Database and relaxing it with the learned potential PET-OMat"}, "ground_state": {"method": "r²SCAN", "program": "dft", "energy_above_hull_meV_per_atom": 0, "magnetic_order": "antiferromagnetic", "kind_of_order_is_decided_in_this_method": false}, "notes_on_the_results": {"notes": ["The plasma frequency is 4.22 eV along a, 3.83 along b and 3.57 along c, with a root mean square of 3.88. On their own k-mesh, these sums have 0.64 states per eV and atom at the Fermi level.", "The resistivity times λ is 11.7 × 10⁻¹⁶ Ω m² along a, 13.0 along b and 18.3 along c, with a harmonic mean of 13.8.", "The remaining notes are on the crystal's structure and ground state.", "The magnetic order is undecided, since the lowest states are too close to rank with confidence."]}, "run_times": {"this_property": ["r²SCAN single point with band energies, 9 runs (16 atoms, 330 k-points, spin-polarised): from 34 s (bands at 304 k-points) to 3.0 min (bands at 320 k-points) on 16 vCPUs, summing to 14 min.", "BoltzTraP2, band interpolation and Boltzmann transport, 4 runs (16 atoms, 24 bands): from 4 s (64 irreducible k-points) to 13 s (912 irreducible k-points) on 4 vCPUs (AMD EPYC), summing to 28 s.", "Together these used 3.8 vCPU-hours."]}}